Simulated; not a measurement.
{"formula": "BaMg2Ge2", "space_group": "I4/mmm", "property": "dilute substitutional solute", "of": {"solute": "Ga"}, "method": {"name": "r²SCAN supercell, relaxed in a fixed cell and corrected for its strain", "program": "dft", "known_error": "In pure non-magnetic metals, plain r²SCAN missed 22 measured heats of solution by 0.13 eV on average and up to 0.5, 32 changes of volume by 0.6 Å³ and up to 3.8, with transition metals' the worst, and 18 bindings with a vacancy by 0.07 eV and up to 0.2, and all three heats at saturation were 0.3 to 0.7 eV too high; no compound was checked."}, "notes": ["One atom of Ga took the place of one of Ge or Mg or Ba in a supercell of 50 atoms that repeats every 10.4 Å, and the atoms were relaxed in the fixed cell. Each of three unlike sites was calculated."], "caution": "Some of these results are doubtful; see the notes after them.", "structure": {"cell": {"a": 4.666, "c": 11.353}, "sites": [["Ba", "2a", 0, 0, 0], ["Mg", "4d", 0, 0.5, 0.25], ["Ge", "4e", 0, 0, 0.3839]], "relaxed_in": "r²SCAN", "starting_structure": "a measured one from the Crystallography Open Database"}, "values": {"replaces": "Ge", "heat_of_solution_from_its_element_eV": -0.25, "chemical_potential_of_the_replaced_atom_for_that_heat_from_its_element_eV": -0.59, "heat_of_solution_at_saturation_eV": 0.11, "change_of_volume_Å3_per_solute_atom": 2.0}, "ground_state": {"method": "r²SCAN", "program": "dft", "energy_above_hull_meV_per_atom": 0, "magnetic_order": "none"}, "notes_on_the_results": {"notes": ["Its heat of solution on Ge is −0.25 eV, counted from α-Ga (space group Cmce), so dissolving it gives off heat. That is for the growth of the host that favours the solute most, with a chemical potential, counted from the element at 0 K, of −0.59 eV for Ge, in equilibrium with solid BaMgGe from the Materials Project and solid Ba₅Mg₁₉Ge₁₂ (structure by analogy). The heat would be 0.07 eV on Mg and 1.54 eV on Ba, in the growth that favours each. So those differences needn't be site preferences. The Ga prefers the site of Ge to that of Mg by 0.51 eV where the host is grown poorest in Ge, the site of Ge to that of Mg by 0.14 eV where it is poorest in Mg, and the site of Mg to that of Ge by 0.05 eV where it is poorest in Ba. At saturation the heat on Ge is 0.11 eV, with chemical potentials, counted from the elements at 0 K, of −0.37 eV for Ga and −0.59 eV for Ge, in equilibrium with solid BaMgGe from the Materials Project, solid BaGa₄ from the Materials Project and solid Ba₅Mg₁₉Ge₁₂ (structure by analogy). That heat depends on how stable solid Ba₅Mg₁₉Ge₁₂ really is, for which only a predicted structure was used. The higher the heat at saturation, the less dissolves.", "With the Ga on Ge, relaxing moves the nearest atoms: 1 Ge by 0.01 Å inwards; 4 Mg by 0.02 Å inwards. The Ga ends 0.02 Å off the site, and as nearest neighbours has 1 Ge at 2.60 Å and 4 Mg at 2.78 Å. By the cell's stress and the host's bulk modulus, each atom of Ga would swell the crystal by 2.0 Å³, or 8% of a mean atom's volume. This state has no moments, and no run started with one on the solute.", "On Mg the Ga would change the volume by −6.0 Å³, and has 4 Ge at 2.72 Å and 4 Mg at 3.31 Å. On Ba it would change the volume by −9.8 Å³, ends 0.69 Å off the site, and has 4 Ge at 2.95 to 3.53 Å and 4 Mg at 3.27 to 3.39 Å.", "No site between the atoms was calculated. Each cell was relaxed again after the Ga had been pushed 0.3 Å off its place, so that no symmetry could hold it. That lowered the cell's energy by 0.08 eV for the lone Ga on Ba, and the results above are for that form. A lower form may still have been missed. Zero-point motion and the entropy of vibrations are left out."]}, "run_times": {"this_property": ["Choice of a supercell: 3 s on 16 vCPUs (AMD EPYC).", "r²SCAN single point, 7 runs: from 25 s (5 atoms, 1,500 k-points) to 4.0 min (50 atoms, 150 k-points) on 16 vCPUs (AMD EPYC), summing to 15 min.", "r²SCAN relaxation in a fixed cell, 10 runs (50 atoms, 18 k-points): from 31 s (4 steps) to 96 s (6 steps) on 16 vCPUs (AMD EPYC), summing to 9.3 min.", "Together these used 6.6 vCPU-hours.", "Its runs, timed or not, include those on the perfect crystal, but not any shared ones behind its elements' energies and its competing phases."]}}